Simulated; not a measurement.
{"formula": "CsCaF3", "space_group": "Pm-3m", "property": "point defect", "of": {"defect": "F vacancy"}, "method": {"name": "DD-RSH-CAM supercell at one k-point, with the atoms held where r²SCAN left them after a search in PBEsol, and corrected for its size", "program": "VASP 6.6.1, with our DFT code for the band gap and the permittivities, and pydefect 0.10.1 for the correction", "known_error": "Seven anion vacancies' levels were 0.2 eV from measured ones on average."}, "notes": ["Charges from +1 to −1 were calculated, in a supercell of 50 atoms whose images lie 10.1 Å apart. There, at one mean-value k-point, away from Γ, VASP relaxed seven defect structures with PBEsol, and then, with r²SCAN, the best at each charge that the defect held. A relaxation stops, often at its first step in the second functional, once it is predicted to gain under 4 meV more in the first or 8 meV in the second, and that gain is counted. One that runs out of steps may have up to 50 meV left. The size correction (after Kumagai and Oba) uses a static permittivity of 8.1.", "In our tests on seven alkali halides, DD-RSH-CAM's gap was within 0.45 eV of the measured one in five, and 0.8 and 1.3 eV too wide in the two fluorides. So this gap may be too wide, and levels may lie nearer one edge or both than is given.", "The remaining notes are on the crystal's structure and ground state.", "The gap of a halide in r²SCAN is typically 25 to 35% too narrow, by our tests."], "structure": {"cell": {"a": 4.517}, "sites": [["Cs", "1a", 0, 0, 0], ["Ca", "1b", 0.5, 0.5, 0.5], ["F", "3c", 0, 0.5, 0.5]], "relaxed_in": "r²SCAN", "starting_structure": "a calculated one from the Materials Project"}, "values": {"host_band_gap_eV": 12.9, "stable_charges": [1, 0, -1], "transition_levels": [{"charges": "+1/0", "above_valence_band_eV": 9.53, "below_conduction_band_eV": 3.37}, {"charges": "0/-1", "above_valence_band_eV": 11.34, "below_conduction_band_eV": 1.56}]}, "ground_state": {"method": "r²SCAN", "program": "our DFT code", "energy_above_hull_meV_per_atom": 0, "magnetic_order": "none"}, "notes_on_the_results": {"notes": ["VASP then ran DD-RSH-CAM on three of the defect's structures and on the perfect cell, with the atoms held. Those are the states that were stable in r²SCAN or might become so, and the hybrid hasn't tested any other charge. The valence-band top is the perfect cell's highest level, moved by r²SCAN's step from its k-point to the true top, and the gap of 12.9 eV is DD-RSH-CAM's by our DFT code. DD-RSH-CAM's share of exact exchange falls from 100% at short range to 44% at long range, which is the inverse of the crystal's electronic permittivity, and is half way between at 0.3 Å.", "As the Fermi level rises through the gap, the defect's charge goes from +1 to 0, then −1. (+1/0) lies 9.53 eV above the valence-band top and 3.37 eV below the conduction-band bottom. (0/−1) lies 11.34 eV above the valence-band top and 1.56 eV below the conduction-band bottom.", "Counting from the valence-band top, the study from r²SCAN's energies, in HSE06's gap of 9.2 eV, has (+1/0) at 6.79 eV; (0/−1) at 8.67 eV. That puts (+1/0) 2.45 eV and (0/−1) 0.57 eV below HSE06's conduction-band bottom.", "At a charge of +1, its 2 nearest Ca (at first 2.26 Å away) move about 0.15 Å outwards. At a charge of 0, with one unpaired electron and 45% of the atoms' spin on two Ca, its 2 nearest Ca (at first 2.26 Å away) move by under 0.05 Å on average. At a charge of −1, its 2 nearest Ca (at first 2.26 Å away) move about 0.1 Å inwards."]}, "run_times": {"this_property": ["Our DFT code, r²SCAN DFPT permittivity and Born charges with their ground state (5 atoms, 5×5×5 k-mesh, further k-points of its own for the field's response): 6 s on 4 vCPUs (AMD EPYC).", "Our DFT code, RPA@r²SCAN dielectric matrix at one q-point with its ground state (5 atoms, 4 k-points, 827 empty bands, 150 eV screening cutoff): 9 s on 4 vCPUs (Intel Xeon).", "Our DFT code, DD-RSH-CAM single point (5 atoms, 54 k-points): 17 s on 16 vCPUs (Intel Xeon).", "Our DFT code, DD-RSH-CAM's screened stand-in single point with band energies (5 atoms, 54 k-points, bands at 1 k-point): 7 s on 16 vCPUs (Intel Xeon).", "Our DFT code, r²SCAN single point (5 atoms, 5×5×5 k-mesh): 4 s on 4 vCPUs (Intel Xeon).", "Our DFT code, HSE06 single point with band energies (5 atoms, 54 k-points, bands at 1 k-point): 6 s on 16 vCPUs (AMD EPYC).", "Our DFT code, r²SCAN single point with band energies (5 atoms, 256 k-points, bands at 4 k-points): 5 s on 4 vCPUs (Intel Xeon).", "Our DFT code, r²SCAN DFPT Γ-point phonons, permittivity and Born charges with their ground state (5 atoms, 5×5×5 k-mesh, further k-points of its own for the field's response): 15 s on 4 vCPUs (AMD EPYC).", "pydefect, finite-size charge corrections, 8 runs: 1 to 2 s each on 4 vCPUs (AMD EPYC), summing to 14 s.", "Its runs, timed or not, include those on the perfect crystal, and the semilocal search for the defect's structures."]}}